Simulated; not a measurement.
{"formula": "Sc3TlC", "space_group": "Pm-3m", "property": "plasma frequency and Fermi velocity", "method": {"name": "r²SCAN", "program": "The DFT code and BoltzTraP2 26.3.1", "known_error": "In our tests on 28 metals, its plasma frequencies missed the measured ones by 13% in the median and were mostly too high, most of all in the magnets Fe and FeSn, at 1.7 and 2.6 times the measured."}, "notes": ["BoltzTraP2 interpolated the bands from 1300 irreducible k-points. The sums over the Fermi surface are at 300 K, without spin–orbit coupling. The plasma frequency is Drude's, unscreened. All electrons are taken to have one mean free path λ, which isn't calculated. Correlations that make electrons heavier are left out."], "caution": "Some of these results are doubtful; see the notes after them.", "structure": {"cell": {"a": 4.536}, "sites": [["Sc", "3c", 0, 0.5, 0.5], ["Tl", "1a", 0, 0, 0], ["C", "1b", 0.5, 0.5, 0.5]], "relaxed_in": "r²SCAN", "starting_structure": "a calculated one from the Materials Project"}, "values": {"plasma_frequency_eV": 0.53, "rms_fermi_velocity_1e5_m_per_s": 2.07, "resistivity_times_mean_free_path_1e-16_ohm_m2": 384}, "ground_state": {"method": "r²SCAN", "program": "dft", "energy_above_hull_meV_per_atom": 0, "magnetic_order": "none"}, "notes_on_the_results": {"notes": ["In this method it has few carriers, whose number rests on a slight overlap of the bands, so these figures are only rough.", "The remaining notes are on the crystal's structure and ground state.", "The ground state's bands, in r²SCAN, touch or overlap only slightly, and that functional can close a real gap."]}, "run_times": {"this_property": ["r²SCAN single point with band energies, 7 runs (5 atoms, 500 k-points): from 5 s (bands at 44 k-points) to 11 s (bands at 320 k-points) on 4 vCPUs (AMD EPYC), summing to 60 s.", "r²SCAN single point with band energies, 2 runs (5 atoms, 500 k-points): 5 s (bands at 506 k-points) and 12 s (bands at 1,300 k-points) on 16 vCPUs (AMD EPYC).", "BoltzTraP2, band interpolation and Boltzmann transport, 5 runs (5 atoms, 5 bands): from 2 s (91 irreducible k-points) to 31 s (1,300 irreducible k-points) on 4 vCPUs (AMD EPYC), summing to 46 s.", "Together these used 12 vCPU-minutes."]}}